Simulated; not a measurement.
{"formula": "TaFeB", "space_group": "Pmma", "property": "relaxed structure and formation energy", "method": {"name": "r²SCAN", "program": "dft", "known_error": "On magnetic metals in our tests, it missed measured formation enthalpies by 0.08 eV per atom and volumes by 2% on average. Its competing phases and elements may have used any of our builds. Put on one zero, their energies agreed within 0.13 meV per atom in nine of ten, but about one magnetic run in fifty ended in another state."}, "notes": ["A learned potential took the relaxation's first steps, and DFT finished it. No distortion of lower symmetry was looked for, except any that an order of spins or orbitals brings, so the crystal may be unstable against one.", "The values with spin–orbit coupling rest on a further run, with no atom moved and the spins started along c. All the others leave it out.", "The hull is built from a list of measured and predicted phases of these elements, in the same method. Most of those were relaxed by a learned potential and then loosely by DFT, which in a few left the potential's cell as it was.", "In our tests the cohesive energies of 22 transition metals missed by 0.4 eV per atom on average, and a compound carries its elements' errors in proportion.", "The states at the Fermi level are averaged over about 0.1 eV.", "A label such as Ta1 counts that element's sites, in the structure's order.", "The formation energy is relative to bcc Ta, ferromagnetic bcc Fe and α-rhombohedral B.", "r²SCAN puts the magnetic metals Cr, Fe and Co too low in energy beside many of their compounds, so one that has been made can seem unstable, most of all where that element is among its competing phases. In our tests, the formation energies of CoSb, Co₂P, Zr₂Co, HfCo₂, FeGe, FeSi and Cr₃Si lay about 0.1 to 0.2 eV per atom above measured ones, but those of Pt's alloys with Cr or Fe (CrPt₃, FePt, FePt₃ and Fe₃Pt) lay about as far below.", "A non-collinear magnetic order, of which none was calculated, may be lower.", "r²SCAN can give a metal moments that are too large, or that the real one lacks, and can choose the wrong order."], "caution": "Some of these results are doubtful; see the notes after them.", "values": {"formation_energy_eV_per_atom": -0.549, "energy_above_hull_meV_per_atom": 48, "cohesive_energy_eV_per_atom": 6.82, "band_gap_eV": 0.0, "states_at_fermi_level_per_eV_per_atom": 0.41, "unenhanced_sommerfeld_coefficient_mJ_per_K2_per_mol_of_atoms": 0.96, "density_g_per_cm3": 12.48, "volume_Å3_per_atom": 10.98, "magnetic_order": "antiferromagnetic", "kind_of_order_is_decided_in_this_method": false, "net_moment_μB_per_formula_unit": 0.0, "formation_energy_with_spin_orbit_eV_per_atom": -0.551, "band_gap_with_spin_orbit_eV": 0.0, "states_at_fermi_level_with_spin_orbit_per_eV_per_atom": 0.41, "dimensions_of_bonding": 3, "is_polar": false, "nearest_neighbours_Å": {"B–B": 1.88, "Fe–B": 2.15, "Ta–B": 2.39}, "neighbours": {"Ta1": "5 B (4 at 2.39 and 1 at 2.45 Å), 6 Fe (2 at 2.64 and 4 at 2.65 Å) and 6 Ta (2 at 3.13, 2 at 3.14 and 2 at 3.16 Å)", "Ta2": "5 B (4 at 2.39 and 1 at 2.47 Å), 6 Fe (2 at 2.64, 2 at 2.65 and 2 at 2.69 Å) and 6 Ta at 3.05 to 3.27 Å", "Fe1": "4 B (2 at 2.15 and 2 at 2.30 Å), 2 Fe at 2.55 Å and 6 Ta (2 at 2.64 and 4 at 2.65 Å) [FeB₄ tetrahedron, angles 94 to 117°]", "Fe2": "3 B (2 at 2.16 and 1 at 2.31 Å), 3 Fe (1 at 2.55, 1 at 2.56 and 1 at 2.79 Å) and 6 Ta (2 at 2.64, 2 at 2.65 and 2 at 2.69 Å)", "B1": "6 Fe (2 at 2.15 and 4 at 2.16 Å) and 3 Ta (1 at 2.45 and 2 at 2.47 Å) [BFe₆Ta₃ tricapped trigonal prism]", "B2": "1 B at 1.88 Å, 2 Fe at 2.30 and 2.31 Å and 6 Ta at 2.39 Å"}, "lowest_mixture_of_other_formulas": [{"formula": "Ta2FeB2", "space_group": "P4/mbm", "share_of_atoms": 0.833, "formation_energy_eV_per_atom": -0.717}, {"formula": "Fe", "share_of_atoms": 0.167}], "energy_above_that_mixture_meV_per_atom": 48}, "structure": {"cell": {"a": 10.392, "b": 3.16, "c": 6.021}, "sites": [["Ta", "2e", 0.25, 0, 0.1428], ["Ta", "4i", 0.0458, 0, 0.7596], ["Fe", "2f", 0.25, 0.5, 0.7922], ["Fe", "4j", 0.127, 0.5, 0.4259], ["B", "2e", 0.25, 0, 0.5493], ["B", "4j", 0.0859, 0.5, 0.0487]], "relaxed_in": "r²SCAN", "before_relaxation": {"source": "a calculated one from the Alexandria database", "space_group": "Pmma", "cell": {"a": 10.374, "b": 3.183, "c": 5.996}, "sites": [["Ta", "2e", 0.25, 0, 0.1406], ["Ta", "4i", 0.0453, 0, 0.7593], ["Fe", "2f", 0.25, 0.5, 0.7892], ["Fe", "4j", 0.1287, 0.5, 0.4263], ["B", "2e", 0.25, 0, 0.5503], ["B", "4j", 0.0865, 0.5, 0.0487]]}}, "notes_on_the_results": {"notes": ["Another structure of this formula, one from the Materials Project in space group P-62m, lies 16 meV per atom below the crystal. That structure has a formation energy of −0.565 eV per atom and 11.0 Å³ per atom, and is listed with 9 atoms in its primitive cell. On its own mesh of k-points, that structure's gap is zero in r²SCAN. The Materials Project or the COD lists a sample in that space group.", "The magnetic order is undecided, since the lowest states are too close to rank with confidence.", "In its magnetic order, a distortion shifts atoms by up to 0.01 Å, which is averaged out in the structure that is given."]}, "run_times": {"relaxation_and_ground_state": ["The learned potential PET-OMat, first guess at the structure, which DFT may not use (18 atoms): 9 s on 4 vCPUs (AMD EPYC).", "r²SCAN single point, 3 runs (18 atoms): from 14 s (48 k-points, spin-polarised) to 36 s (240 k-points, light settings) on 4 vCPUs, summing to 67 s.", "r²SCAN single point, 42 runs (spin-polarised): from 8 s (18 atoms, 210 k-points, light settings) to 2.1 min (18 atoms, 432 k-points) on 16 vCPUs, summing to 16 min.", "r²SCAN relaxation, 7 runs (18 atoms, spin-polarised): from 18 s (180 k-points, 7 steps) to 39 s (210 k-points, 6 steps) on 16 vCPUs, summing to 3.3 min.", "r²SCAN single point (36 atoms, 120 k-points, spin-polarised, light settings): 4.7 min on 32 vCPUs (AMD EPYC).", "r²SCAN single point (36 atoms, 120 k-points, spin-polarised, light settings): 60 s on 16 vCPUs (AMD EPYC).", "r²SCAN relaxation (36 atoms, 100 k-points, spin-polarised, 10 steps): 4.1 min on 16 vCPUs (AMD EPYC).", "r²SCAN single point with band energies (18 atoms, 432 k-points, bands at 335 k-points, spin-polarised): 82 s on 16 vCPUs (AMD EPYC).", "r²SCAN single point with density of states (18 atoms, 135 k-points, 1,080-point k-mesh for the density of states, spin-polarised): 31 s on 16 vCPUs (AMD EPYC).", "r²SCAN+SOC single point with density of states (18 atoms, 135 k-points, 1,080-point k-mesh for the density of states): 2.6 min on 16 vCPUs (AMD EPYC).", "Together these used 10 vCPU-hours."]}}